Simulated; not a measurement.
{"formula": "Ca2Os2Ge2C", "space_group": "C2/m", "property": "optical response and colour of a metal", "method": {"name": "r²SCAN", "program": "dft", "known_error": "In our tests on 21 metals, its reflectance near 633 nm missed the measured one by 4 percentage points in the median, but by 19 to 28 in copper, TiN and AuAl₂, and in an earlier test by 38 in VN."}, "notes": ["The spectrum is that of independent particles, without local fields or spin–orbit coupling. The free electrons' damping isn't calculated, but taken as 0.1 eV. The transitions between bands are smeared by 0.1 eV, and their lifetimes, which would smooth peaks and dips, are left out.", "A reflectance is a flat surface's at normal incidence, and the colour is that of its mirror reflection in daylight. They and ε are means over polarisations. The film is free-standing and has that mean ε, and the sunlight is AM1.5G. The sphere is far smaller than the wavelength, and a value for a range is a mean over photon energy. The dip is the lowest clear local minimum from 390 to 750 nm, and its place is only rough.", "The lowest plasmon is taken as the first energy at which ε₁ rises through zero with an ε₂ under 2, or under 5 if that zero is sharp. The strongest peak of energy loss can lie far higher. Over 8 eV ε₁ often grazes zero, so the plasmon can be many eV wide, and another zero could have counted. Its energy hasn't been tested against measurement."], "structure": {"cell": {"a": 11.068, "b": 4.141, "c": 7.143, "beta": 129.03}, "sites": [["Ca", "4i", 0.4334, 0, 0.7051], ["Os", "4i", 0.1988, 0, 0.0886], ["Ge", "4i", 0.1566, 0, 0.7045], ["C", "2a", 0, 0, 0]], "relaxed_in": "r²SCAN", "starting_structure": "a calculated one, made by putting other elements into a structure from the Materials Project or the Crystallography Open Database and relaxing it with the learned potential PET-OMat"}, "values": {"unscreened_plasma_energy_of_free_electrons_eV": 3.42, "least_unscreened_plasma_energy_over_polarisations_eV": 1.99, "polarisation_of_plasmon_and_onset": "in the direction in which the crystal conducts best", "lowest_plasmon_eV": 16.61, "interband_onset_eV": null, "reflectance_percent": {"450 nm": 42, "550 nm": 40, "633 nm": 36, "650 nm": 36}, "permittivity_at_633_nm": {"ε1": 8.2, "ε2": 9.3}, "dip_in_reflectance": {"wavelength_nm": 650, "reflectance_percent": 36}, "interband_ε2": {"0.5 eV": 17, "0.75 eV": 23, "1 eV": 16, "1.25 eV": 13, "1.5 eV": 14, "2 eV": 9.8, "3 eV": 14, "5 eV": 7.8}, "colour_CIELAB": {"L*": 69, "a*": 0, "b*": -3, "C*": 3}, "sunlight_absorbed_by_an_opaque_piece_percent": 55, "daylight_through_a_10_nm_film_percent": 35, "width_of_hyperbolic_range_eV": 0.0, "absorption_of_a_small_sphere_in_water_um2_per_um3": {"400 to 700 nm": 13, "700 to 1350 nm": 7.3}, "mean_interband_ε2_from_800_to_2500_nm": 17}, "ground_state": {"method": "r²SCAN", "program": "dft", "energy_above_hull_meV_per_atom": 0, "magnetic_order": "none"}, "notes_on_the_results": {"notes": ["The free electrons' plasma energy is 3.42 eV (4.5 along b, 3.3 nearly perpendicular to the bc plane and 2.0 at 3° from c). The plasmon is given for light polarised in the direction in which the crystal conducts best. That polarisation's ε₁ first rises through zero at 1.88 eV, but with an ε₂ of 8.9 that is too damped to count as a plasmon. The lowest zero that is sharp, or has little loss, is the plasmon at 16.61 eV.", "Up to 8 eV, the mean ε₂ of the transitions between bands has local peaks of 23 at 0.7 eV and 14 at 2.9 eV. For light polarised in the direction in which the crystal conducts best, the ε₂ of the transitions between bands is already over 1 at 0.3 eV, the lowest energy that is looked at, so no onset is given. A clear window, in which it stays under 1 just above the plasmon, is looked for only where the plasmon lies under 5 eV.", "At 633 nm, by axis, ε is 2.1 + 9.1i along b, 7.6 + 6.2i nearly perpendicular to the ab plane and 15 + 12i at 4° from a. Depending on the polarisation, the reflectance runs from 29 to 42%, a contrast of 13 points.", "Between 0.5 and 5 eV, a small sphere of it in water absorbs with its most prominent peak at 1.80 eV, where its cross-section for each volume is 13 μm² per μm³ and ε is −2.3 + 9.8i for the polarisation that absorbs most. By 5 eV that cross-section has risen further, to 58. The sphere's plasmon needs ε₁ near −3.5 and a small ε₂.", "From 3.81 eV to 5.55 eV, ε₁ is negative for one polarisation and positive for another, and that is the widest of several such stretches. But to count as hyperbolic it has to be larger in size than ε₂ in both, and no such range is 0.05 eV wide. Within that stretch it comes nearest at 4.45 eV, where ε is −3.7 + 10i at 21° from a and 3.7 + 11i at 18° from c."]}, "run_times": {"this_property": ["r²SCAN single point with independent-particle optics (7 atoms, 480 k-points, 240-point k-mesh for the optics, 101 bands, k·p interpolation between the k-points): 2.7 min on 4 vCPUs (Intel Xeon)."]}}